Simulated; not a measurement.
{"material": "amorphous SiO₂/largely crystalline HfO₂ with an oxide layer of 75% Ba and 25% Mg", "family": "dipole layers between amorphous silica and largely crystalline hafnia", "design": {"dopant": "Ba", "codopant": "Mg", "share": 25}, "added_cations_1e14_per_cm2": {"Ba": 5.44, "Mg": 1.81}, "method": "Learned potentials made this structure. NEP89 quenched the two films, and PET-MAD relaxed them, and then, with every mass set to 25 u, melted the middle of the stack at 5000 K, held it at 3200 K for 4.5 ps, cooled it to 1400 K in 9 ps and then to 100 K, and relaxed it. r²SCAN at 500 eV (PAW, Γ point, dipole correction) then relaxed it for up to 12 steps, towards 0.12 eV/Å. Atoms tagged 0 stayed where the potentials put them, and those tagged 2 moved as one body. The undoped stacks' and crystalline oxides' values were calculated beforehand in the DFT code, with the same PAW files. A threshold shift is the vacuum step of a blank, which is the same stack with a layer of HfO₂, less this stack's.", "check_against_measurements": "This method missed its check: for six elements, differences between mean shifts were 0.32 V off, where 0.25 was allowed and predicting no change gives 0.44. That supports a large change's direction, and not its size. The other quantities are unchecked. No measured shift was compared for Ba.", "limits": "There is no silicon channel, gate metal or fixed charge, and the layer was put at the interface by hand. The potentials have no explicit long-range electrostatics. PET-MAD's energies favour large dipoles more than r²SCAN's do, so it probably exaggerates differences between layers. The slab's free faces can set its gap. The melt's height is fixed by an assumed volume for each oxide, which the added thickness mostly repeats.", "note": "This is one small glass. Its step scatters from glass to glass by 0.6 to 1.2 V, depending on the layer, so only the mean of many is a prediction. A state's shares are as the DFT code divides it among the atoms, and another division would give other shares.", "zero_of_the_shifts": "The blank only adds HfO₂ to HfO₂, which should shift nothing, yet its vacuum step lies 0.26 ± 0.05 V from that of the stack with no layer, for an unknown cause. So the zero of these shifts is unsure by about that much, and those from the blank were mostly more negative than the measured ones.", "threshold_shift_of_all_cells_V": {"mean": -1.314, "standard_error": 0.082, "cells": 126, "mean_from_the_stack_with_no_layer": -1.048}, "r2SCAN": {"vacuum_step_hafnia_less_silica_eV": -0.042, "slab_gap_eV": 4.027, "highest_filled_state_shares": {"O": 0.96, "Si": 0.0, "Hf": 0.04, "Ba": 0.0, "Mg": 0.0}, "lowest_empty_state_shares": {"O": 0.59, "Si": 0.09, "Hf": 0.08, "Ba": 0.21, "Mg": 0.03}, "threshold_shift_V": -0.926, "largest_force_left_eV_per_angstrom": 0.727, "dopants": {"Ba": {"effective_coordination_number": 5.53, "oxygen_bond_angstrom": 2.692, "share_of_its_oxygens_on_Si": 0.56, "share_of_its_oxygens_on_Hf": 0.48}, "Mg": {"effective_coordination_number": 4.06, "oxygen_bond_angstrom": 1.992, "share_of_its_oxygens_on_Si": 0.5, "share_of_its_oxygens_on_Hf": 0.5}}, "Si_O_Si_bridges": 43, "oxygens_on_one_Si": 10, "O_O_bonds": 0}, "structure_from_the_learned_potentials": {"cell_angstrom": [10.5, 10.5, 29.0], "elements": "O O O Si O O Si O O Si Si Si O O Si Si O Si O Si O Si Si Si O O Si O Si O O O Si Si O O Si O O Si O O Si O O O O O O O O O O Si O Si Si O O Si O O O O O O O O Si O O O O Hf Hf O O O O O O O O Hf Hf O O Hf O O O Hf O O O O Hf Hf O O O O Hf O Hf O O O Hf O Hf Hf O O O O O Hf Hf Hf O O O Hf Hf O O Hf O Hf O O O Hf O Hf O O O O Hf O Hf O O Ba Ba Ba Ba Ba O O Mg O O O O O Mg Ba", "tags": "0110111100111100010000100000110111010111101111010000110011100111100010102121122122212112121111111122221112222122121112211221221112222211211222111111111111111111", "positions_angstrom": [[9.99, 1.163, 5.259], [6.587, 1.443, 10.57], [3.164, 3.356, 12.53], [6.334, 0.602, 7.049], [10.411, 8.471, 9.204], [5.44, 6.735, 12.487], [7.633, 5.582, 14.599], [8.396, 0.382, 13.101], [8.33, 4.993, 7.752], [7.31, 4.896, 9.016], [10.445, 1.602, 9.099], [4.138, 8.99, 9.538], [7.913, 9.625, 10.795], [0.31, 2.777, 10.158], [10.016, 8.405, 7.64], [2.273, 7.023, 6.869], [2.165, 5.665, 5.971], [6.377, 5.662, 11.744], [5.89, 4.426, 8.336], [10.462, 2.546, 6.048], [2.137, 4.033, 8.041], [7.879, 7.685, 5.826], [3.898, 3.862, 11.175], [8.198, 4.75, 6.135], [9.816, 9.944, 7.139], [5.176, 10.099, 6.497], [4.969, 8.501, 6.719], [7.59, 0.715, 6.031], [4.962, 1.294, 10.701], [6.86, 5.981, 10.202], [8.616, 7.689, 7.264], [4.148, 2.598, 10.179], [9.995, 4.171, 10.494], [7.878, 9.488, 12.467], [2.608, 6.528, 8.394], [8.418, 4.046, 9.957], [9.007, 10.452, 5.814], [0.468, 5.312, 9.715], [2.989, 4.967, 10.444], [7.619, 0.385, 9.844], [2.537, 1.035, 13.706], [3.49, 7.952, 6.275], [4.98, 8.323, 12.518], [7.502, 5.349, 12.879], [8.968, 1.182, 9.561], [4.774, 1.323, 12.337], [8.546, 9.016, 5.062], [7.432, 4.081, 15.192], [6.987, 0.029, 8.414], [0.841, 7.789, 6.919], [8.214, 6.169, 5.292], [1.482, 3.083, 5.688], [4.378, 8.396, 11.01], [3.701, 2.061, 13.423], [6.249, 7.796, 5.981], [5.566, 3.624, 6.937], [2.015, 5.208, 9.155], [6.253, 9.296, 12.728], [0.953, 0.418, 9.489], [2.477, 4.132, 6.456], [10.492, 2.224, 7.631], [9.154, 5.963, 15.076], [4.539, 0.066, 9.76], [2.554, 8.97, 9.225], [5.413, 4.335, 11.605], [5.664, 2.043, 7.249], [4.088, 3.887, 6.308], [4.992, 8.235, 8.308], [1.119, 9.332, 9.932], [6.736, 4.058, 5.888], [10.041, 4.362, 12.056], [9.41, 3.754, 5.705], [3.562, 0.416, 21.924], [8.81, 0.43, 19.821], [2.149, 5.672, 22.409], [10.497, 4.178, 17.911], [2.344, 9.091, 20.306], [8.77, 2.174, 23.888], [8.772, 9.17, 23.89], [2.353, 5.74, 20.284], [1.034, 0.423, 22.123], [6.285, 3.924, 22.124], [0.712, 9.174, 23.935], [3.565, 3.867, 16.318], [10.066, 0.422, 23.516], [10.383, 7.381, 18.159], [2.392, 7.464, 18.254], [2.15, 9.172, 22.409], [3.352, 5.41, 15.239], [8.771, 5.674, 23.891], [10.131, 5.621, 20.038], [9.073, 3.837, 19.648], [5.196, 4.258, 17.491], [10.11, 9.292, 19.862], [7.6, 5.711, 20.231], [2.666, 4.395, 18.128], [3.758, 7.416, 19.773], [6.34, 5.66, 18.536], [8.814, 7.417, 21.931], [3.52, 9.17, 23.882], [8.814, 0.418, 21.932], [0.712, 2.173, 23.936], [1.132, 9.103, 18.575], [7.894, 10.454, 18.145], [1.11, 5.728, 18.643], [6.286, 0.425, 22.123], [3.561, 3.92, 21.926], [1.033, 3.922, 22.121], [4.814, 7.422, 23.51], [0.312, 10.219, 17.022], [7.402, 9.174, 22.416], [2.148, 2.174, 22.408], [7.586, 9.086, 20.305], [5.96, 2.173, 23.937], [5.577, 10.038, 16.956], [10.068, 1.913, 19.14], [7.785, 2.209, 20.266], [4.813, 0.422, 23.509], [10.066, 3.922, 23.515], [0.458, 1.794, 17.244], [4.756, 2.102, 19.247], [1.035, 7.422, 22.122], [6.287, 7.424, 22.125], [3.738, 3.797, 19.74], [4.814, 3.922, 23.51], [5.96, 5.672, 23.938], [5.154, 7.331, 18.242], [6.311, 9.069, 18.484], [6.554, 6.652, 15.119], [7.4, 2.174, 22.415], [3.519, 2.171, 23.879], [3.521, 5.674, 23.88], [0.714, 5.671, 23.935], [10.066, 7.422, 23.515], [2.485, 0.166, 18.245], [8.975, 7.406, 19.776], [3.563, 7.418, 21.924], [4.898, 5.498, 19.954], [7.658, 7.407, 18.186], [8.811, 3.921, 21.932], [7.401, 5.673, 22.417], [5.96, 9.175, 23.937], [3.598, 0.554, 19.813], [7.888, 4.255, 18.094], [4.824, 9.35, 19.805], [7.223, 2.59, 13.16], [0.404, 1.063, 12.491], [6.671, 2.037, 17.149], [0.167, 6.745, 12.735], [3.355, 10.205, 15.792], [9.518, 2.301, 16.094], [2.133, 2.409, 16.351], [4.674, 6.657, 14.673], [4.03, 8.336, 13.806], [8.72, 8.281, 13.085], [2.435, 2.235, 20.334], [1.01, 9.163, 11.498], [4.526, 2.525, 14.754], [9.121, 4.229, 16.396], [8.727, 8.574, 15.947]]}, "structure_after_r2SCAN": {"cell_angstrom": [10.5, 10.5, 29.0], "elements": "O O O Si O O Si O O Si Si Si O O Si Si O Si O Si O Si Si Si O O Si O Si O O O Si Si O O Si O O Si O O Si O O O O O O O O O O Si O Si Si O O Si O O O O O O O O Si O O O O Hf Hf O O O O O O O O Hf Hf O O Hf O O O Hf O O O O Hf Hf O O O O Hf O Hf O O O Hf O Hf Hf O O O O O Hf Hf Hf O O O Hf Hf O O Hf O Hf O O O Hf O Hf O O O O Hf O Hf O O Ba Ba Ba Ba Ba O O Mg O O O O O Mg Ba", "tags": "0110111100111100010000100000110111010111101111010000110011100111100010102121122122212112121111111122221112222122121112211221221112222211211222111111111111111111", "positions_angstrom": [[9.99, 1.163, 5.259], [6.564, 1.526, 10.39], [3.104, 3.283, 12.35], [6.334, 0.602, 7.049], [10.403, 8.491, 9.197], [5.448, 6.871, 12.317], [7.572, 5.559, 14.382], [8.462, 0.47, 12.946], [8.33, 4.993, 7.752], [7.31, 4.896, 9.016], [10.48, 1.608, 9.119], [4.133, 9.083, 9.465], [7.839, 9.64, 10.73], [0.324, 2.814, 10.138], [10.016, 8.405, 7.64], [2.273, 7.023, 6.869], [2.165, 5.665, 5.971], [6.33, 5.756, 11.609], [5.89, 4.426, 8.336], [10.462, 2.546, 6.048], [2.137, 4.033, 8.041], [7.879, 7.685, 5.826], [3.858, 3.907, 11.059], [8.198, 4.75, 6.135], [9.816, 9.944, 7.139], [5.176, 10.099, 6.497], [4.969, 8.501, 6.719], [7.59, 0.715, 6.031], [4.934, 1.368, 10.437], [6.85, 6.051, 10.088], [8.616, 7.689, 7.264], [4.158, 2.715, 9.991], [9.978, 4.178, 10.483], [7.934, 9.556, 12.39], [2.608, 6.528, 8.394], [8.386, 4.055, 9.981], [9.007, 10.452, 5.814], [0.409, 5.335, 9.677], [2.908, 5.025, 10.431], [7.635, 0.425, 9.807], [2.517, 0.884, 13.338], [3.49, 7.952, 6.275], [5.038, 8.459, 12.464], [7.473, 5.407, 12.688], [8.993, 1.204, 9.555], [4.753, 1.289, 12.061], [8.546, 9.016, 5.062], [7.369, 4.024, 14.866], [6.987, 0.029, 8.414], [0.841, 7.789, 6.919], [8.214, 6.169, 5.292], [1.482, 3.083, 5.688], [4.462, 8.7, 10.976], [3.668, 1.94, 13.149], [6.249, 7.796, 5.981], [5.566, 3.624, 6.937], [1.959, 5.226, 9.131], [6.316, 9.396, 12.788], [0.99, 0.421, 9.467], [2.477, 4.132, 6.456], [10.492, 2.224, 7.631], [9.085, 5.923, 14.871], [4.475, 0.184, 9.461], [2.558, 8.96, 9.193], [5.338, 4.445, 11.504], [5.664, 2.043, 7.249], [4.088, 3.887, 6.308], [4.992, 8.235, 8.308], [1.13, 9.331, 9.938], [6.736, 4.058, 5.888], [10.043, 4.309, 12.053], [9.41, 3.754, 5.705], [3.364, 0.465, 21.367], [8.589, 0.454, 19.275], [1.951, 5.722, 21.852], [10.403, 4.102, 17.49], [2.158, 9.136, 19.742], [8.572, 2.223, 23.332], [8.574, 9.219, 23.333], [2.173, 5.79, 19.729], [0.836, 0.472, 21.567], [6.087, 3.974, 21.567], [0.514, 9.223, 23.379], [3.416, 3.888, 15.817], [9.868, 0.472, 22.959], [10.209, 7.41, 17.66], [2.214, 7.53, 17.686], [1.952, 9.222, 21.852], [3.191, 5.425, 14.735], [8.573, 5.724, 23.334], [9.952, 5.656, 19.506], [8.91, 3.847, 19.164], [5.049, 4.336, 16.935], [9.894, 9.324, 19.325], [7.407, 5.764, 19.69], [2.511, 4.419, 17.594], [3.58, 7.46, 19.222], [6.192, 5.732, 17.956], [8.615, 7.466, 21.375], [3.322, 9.22, 23.325], [8.616, 0.468, 21.376], [0.514, 2.223, 23.38], [0.93, 9.14, 18.081], [7.705, 10.446, 17.572], [0.936, 5.755, 18.123], [6.088, 0.474, 21.567], [3.362, 3.969, 21.369], [0.834, 3.972, 21.564], [4.615, 7.472, 22.954], [0.207, 10.212, 16.461], [7.204, 9.223, 21.86], [1.95, 2.223, 21.852], [7.373, 9.148, 19.762], [5.762, 2.222, 23.38], [5.136, 10.304, 16.806], [9.883, 1.901, 18.668], [7.574, 2.24, 19.7], [4.615, 0.471, 22.952], [9.868, 3.972, 22.958], [0.438, 1.8, 16.858], [4.607, 2.194, 18.768], [0.837, 7.471, 21.566], [6.089, 7.474, 21.569], [3.568, 3.87, 19.232], [4.615, 3.972, 22.953], [5.762, 5.722, 23.381], [4.962, 7.416, 17.642], [6.089, 9.125, 18.03], [6.471, 6.55, 15.008], [7.202, 2.223, 21.859], [3.32, 2.22, 23.323], [3.322, 5.723, 23.324], [0.515, 5.721, 23.379], [9.868, 7.471, 22.958], [2.136, 0.395, 17.81], [8.785, 7.418, 19.256], [3.364, 7.468, 21.368], [4.724, 5.59, 19.367], [7.472, 7.466, 17.689], [8.613, 3.97, 21.376], [7.203, 5.723, 21.861], [5.762, 9.224, 23.38], [3.451, 0.618, 19.26], [7.764, 4.3, 17.611], [4.63, 9.342, 19.381], [7.091, 2.572, 12.914], [0.248, 1.85, 13.03], [6.446, 2.087, 16.737], [0.212, 6.774, 12.695], [3.098, 10.107, 15.434], [9.557, 2.276, 15.578], [1.945, 2.471, 15.727], [4.61, 6.708, 14.561], [4.06, 8.404, 13.714], [8.733, 8.311, 12.968], [2.274, 2.295, 19.78], [1.083, 9.026, 11.482], [4.5, 2.433, 14.463], [9.038, 4.159, 16.018], [8.672, 8.604, 15.594]]}, "run_times": ["melt and quench of 2 cells with the learned potential PET-MAD, 64 runs (160 atoms): 1,938 to 5,224 s each on 4 vCPUs (AMD EPYC, Intel Xeon).", "r²SCAN relaxation, 127 runs (160 atoms): 118 to 1,087 s each on 16 vCPUs (AMD EPYC, Intel Xeon).", "HSE06 single point, 4 runs (160 atoms): 480 to 941 s each on 16 vCPUs (AMD EPYC, Intel Xeon)."]}